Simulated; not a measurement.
{"formula": "NiSi0.75Ge0.25", "space_group": "Pnma", "property": "random alloy", "of": {"alloy": "NiSi1-xGex", "x": 0.25}, "method": {"name": "r²SCAN on a special quasirandom cell of 64 atoms, at 0 K and without the entropy of mixing", "program": "The DFT code, and icet 4.0 for the arrangement", "known_error": "We have no test on such alloys, and in our tests on six alloys of two metals, the mixing energy missed the measured or fitted one by 17 meV per atom on average, and by 48 in Cu–Au."}, "notes": ["Neither end member was found to have moments, and the cell was calculated without spin.", "The distances are means over each shared site's 8 nearest atoms.", "The formation energy is relative to ferromagnetic fcc Ni, diamond Si and diamond Ge."], "structure": {"cell": {"a": 5.164, "b": 3.361, "c": 5.649}, "sites": [["Ni", "4c", 0.0069, 0.25, 0.1903], [{"Si": 0.75, "Ge": 0.25}, "4c", 0.1821, 0.25, 0.5831]], "relaxed_in": "r²SCAN", "starting_structure": "one between the relaxed NiSi and NiGe, both begun in the structure of NiSi, which is a measured one from the Crystallography Open Database"}, "values": {"mixing_energy_meV_per_atom": 8.8, "interaction_parameter_eV_per_shared_site": 0.093, "formation_energy_eV_per_atom": -0.413, "density_g_per_cm3": 6.63, "volume_Å3_per_atom": 12.25, "volume_above_vegards_law_percent": 0.2, "mean_nearest_neighbour_distances_Å": {"Ni–Si": 2.34, "Ni–Ge": 2.39, "Si–Si": 2.67, "Si–Ge": 2.72, "Ge–Ge": 2.73}}, "ground_state": {"method": "r²SCAN", "program": "dft", "energy_above_hull_meV_per_atom": 22}, "notes_on_the_results": {"notes": ["Among measured and predicted phases the hull is of NiSi (Pnma), Ni2Si (Pnma) and Ge, and lies 13 meV per atom below the end members in this structure, from which the mixing energy is taken.", "The mixing energy takes the end members on the cell's own k-points, and would be 8.8 meV per atom with them on their usual meshes. In our tests on small cells of metals, the k-points left errors of up to 4 meV per atom in the mixing energy.", "The structure is the supercell's average, in NiSi's symmetry, and the atoms lie up to 0.10 Å from its sites. A learned potential took the relaxation's first steps, and DFT finished it.", "Another structure of this formula, one from OQMD in space group Pm, is level with the crystal, and has nearly the same volume."]}, "run_times": {"this_property": ["r²SCAN single point, 12 runs (8 atoms): from 5 s (350 k-points, light settings) to 60 s (320 k-points, spin-polarised, light settings) on 4 vCPUs, summing to 5.5 min.", "r²SCAN single point (64 atoms, 5×5×5 k-mesh): 16 min on 16 vCPUs (AMD EPYC).", "r²SCAN relaxation, 3 runs: from 40 s (8 atoms, 350 k-points, 7 steps) to 23 min (64 atoms, 4×4×4 k-mesh, 5 steps) on 16 vCPUs, summing to 24 min.", "r²SCAN single point with band energies, 2 runs (8 atoms): 8 s (480 k-points, bands at 390 k-points) and 9 s (400 k-points, bands at 345 k-points) on 16 vCPUs (AMD EPYC).", "The learned potential PET-OMat, first guess at the structure, which DFT may not use (8 atoms): 8 s on 4 vCPUs (AMD EPYC).", "The learned potential PET-MAD, relaxations of the shaken end members, with the choice of their supercell (64 atoms): 36 s on 4 vCPUs (AMD EPYC).", "icet and the learned potential PET-MAD, search for a special quasirandom structure, and its relaxation to start DFT from (64 atoms): 47 s on 4 vCPUs (AMD EPYC).", "Together these used 11 vCPU-hours.", "Its runs, timed or not, include those on its pure end members."]}}